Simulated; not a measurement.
{"formula": "Pt2SbTe", "space_group": "R3m", "property": "Bader charges", "method": {"name": "r²SCAN+rVV10, with Bader's analysis of the density", "program": "our DFT code", "known_error": "In our tests on over 100 crystals, our DFT code's and VASP's mean charges of an element differed by 0.01 e in the median, and by about 0.3 e at most, in perchlorates, where our DFT code's match a calculation with all the electrons."}, "notes": ["Sites are numbered by element in the order of the structure's list, and are given only where an element's atoms differ by 0.05 e or more.", "A Bader charge is not an oxidation state: in a salt it's usually smaller, and in an alloy it also counts how the atoms share the space.", "Our own script averages the atoms' charges, and gives any maximum of the density on a bond between two like atoms of a non-metal or metalloid to those atoms.", "Electrons between the atoms, as in an electride, count as an atom's unless the density has a maximum there.", "The values leave out spin–orbit coupling."], "values": {"mean_charges_e": {"Pt": -0.52, "Sb": 0.69, "Te": 0.35}, "charges_of_unlike_sites_e": {"Pt1": -0.39, "Pt2": -0.64}, "mean_basin_volumes_Å3": {"Pt": 20.3, "Sb": 23.4, "Te": 25.7}}, "structure": {"cell": {"a": 3.958, "c": 19.856}, "sites": [["Pt", "3a", 0, 0, 0], ["Pt", "3a", 0, 0, 0.2588], ["Sb", "3a", 0, 0, 0.5308], ["Te", "3a", 0, 0, 0.7305]], "relaxed_in": "r²SCAN+rVV10", "starting_structure": "a calculated one from the Alexandria database"}, "ground_state": {"method": "r²SCAN+rVV10", "program": "our DFT code", "energy_above_hull_meV_per_atom": 78, "magnetic_order": "none"}, "run_times": {"this_property": ["Our DFT code, r²SCAN+rVV10 single point with Bader charges (4 atoms, 2,704 k-points): 54 s on 4 vCPUs (Intel Xeon)."]}}